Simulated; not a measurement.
{"formula": "La3BS6", "space_group": "Cmc2_1", "property": "lattice thermal conductivity", "of": {"temperature_K": 300}, "method": {"name": "the phonons' Boltzmann equation with three-phonon, four-phonon and isotope scattering, and wave-like tunnelling between branches, on forces from r²SCAN", "program": "The DFT code, phono3py 4.13 and FourPhonon 1.3, with our own scripts for the force constants", "known_error": "In our test of r²SCAN near 300 K on 44 crystals that are bonded in three dimensions, it lay typically 13% above single crystals' measured values and 50% above polycrystals', and one in ten was off by a factor of 2."}, "notes": ["The crystal is taken as perfectly ordered, and any mixing of its elements on one kind of site, as in a solid solution, would usually lower the conductivity, and greatly if their masses differ widely.", "The conductivity is a mean over directions, for the perfect lattice as it is at 0 K, whether or not that survives to this temperature.", "The force constants were fitted to the forces in 70 randomly displaced supercells, with Born charges found by perturbation theory with r²SCAN.", "The strongest bonds set the cubic forces' share, which says little of a loosely held atom.", "The carriers' medians are weighted by the heat that each mode carries, and that of the free path needn't be the product of the other two. These medians follow whichever modes still carry the heat, so more scattering can raise them.", "Branches are counted from the lowest at each wavevector.", "The phonons' mesh has 270 wavevectors, and a listed mode's share of the heat is that of all its equivalent wavevectors together. The modes nearest Γ also stand for the longer waves that the mesh misses, so their shares, and those of the lowest frequencies, depend on the mesh.", "Tunnelling between branches is in the conductivity, and is left out of the shares of the heat and of the medians.", "An element's sites are numbered in the order in which the structure lists them.", "Wavevectors q are in the reciprocal axes of the conventional cell.", "The remaining notes are on the crystal's structure and ground state.", "The gap in r²SCAN is typically 20 to 30% too narrow, by our tests."], "structure": {"cell": {"a": 11.072, "b": 13.703, "c": 6.537}, "sites": [["La", "4a", 0, 0.108, 0], ["La", "8b", 0.1845, 0.3962, 0.0666], ["B", "4a", 0, 0.3071, 0.622], ["S", "4a", 0, 0.2939, 0.3214], ["S", "4a", 0, 0.4431, 0.7262], ["S", "8b", 0.1431, 0.2472, 0.744], ["S", "8b", 0.1597, 0.0192, 0.2869]], "relaxed_in": "r²SCAN", "starting_structure": "a calculated one from the Alexandria database"}, "values": {"conductivity_W_per_m_K": 2.3, "conductivity_by_axis_W_per_m_K": {"a": 2.3, "b": 1.9, "c": 2.8}, "isotopically_pure_conductivity_W_per_m_K": 2.3, "conductivity_in_100_nm_grains_W_per_m_K": 1.5, "conductivity_by_axis_within_one_100_nm_grain_W_per_m_K": {"a": 1.4, "b": 1.2, "c": 1.8}, "frequency_below_which_heat_is_carried_in_100_nm_grains_cm-1": {"50%": 43, "90%": 150}, "percent_of_heat_by_the_lowest_three_branches_in_100_nm_grains": 66, "lattice_thermal_diffusivity_mm2_per_s": 1.6, "isochoric_heat_capacity_MJ_per_m3_K": 1.49, "heat_carriers": {"median_free_path_nm": 58, "median_speed_km_per_s": 2.2, "median_lifetime_ps": 20, "percent_of_heat_capacity_that_carries_half_the_heat": 0.49}, "frequency_below_which_heat_is_carried_cm-1": {"50%": 36, "90%": 103}, "percent_of_heat_by_frequency_cm-1": {"0 to 25": 21, "25 to 50": 54, "50 to 75": 10, "75 to 100": 4, "100 to 125": 2, "125 to 150": 2, "150 to 175": 1, "175 to 200": 0, "200 to 225": 1, "over 225": 4}, "percent_of_heat_by_branch": {"1": 22, "2": 29, "3": 27, "4": 2, "5": 2, "6": 2, "7 to 60": 15}, "modes_that_carry_the_most_heat": [{"branch": 3, "at": "q = (0, 0, 1/9)", "equivalent_wavevectors": 2, "frequency_cm-1": 29, "speed_km_per_s": 5.0, "lifetime_ps": 62, "percent_of_heat": 6.6}, {"branch": 3, "at": "q = (1/5, 0, 0)", "equivalent_wavevectors": 2, "frequency_cm-1": 29, "speed_km_per_s": 4.7, "lifetime_ps": 44, "percent_of_heat": 4.5}, {"branch": 2, "at": "q = (1/5, 0, 1/9)", "equivalent_wavevectors": 4, "frequency_cm-1": 22, "speed_km_per_s": 2.5, "lifetime_ps": 71, "percent_of_heat": 3.8}, {"branch": 3, "at": "q = (0, 1/3, 0)", "equivalent_wavevectors": 2, "frequency_cm-1": 37, "speed_km_per_s": 4.3, "lifetime_ps": 26, "percent_of_heat": 3.2}, {"branch": 3, "at": "q = (1/5, 1/3, 0)", "equivalent_wavevectors": 4, "frequency_cm-1": 46, "speed_km_per_s": 4.2, "lifetime_ps": 18, "percent_of_heat": 3.2}, {"branch": 2, "at": "q = (1/5, 1/3, 1/9)", "equivalent_wavevectors": 8, "frequency_cm-1": 29, "speed_km_per_s": 2.4, "lifetime_ps": 32, "percent_of_heat": 3.0}, {"branch": 3, "at": "q = (1/5, 0, 1/9)", "equivalent_wavevectors": 4, "frequency_cm-1": 38, "speed_km_per_s": 4.2, "lifetime_ps": 21, "percent_of_heat": 2.9}, {"branch": 2, "at": "q = (0, 1/3, 1/9)", "equivalent_wavevectors": 4, "frequency_cm-1": 26, "speed_km_per_s": 2.5, "lifetime_ps": 47, "percent_of_heat": 2.9}], "heat_capacity_weighted_anharmonic_linewidth_percent_of_frequency": 1.9, "cubic_forces_at_classical_thermal_displacements_percent_of_harmonic": 18, "four_phonon_percent_of_heat_carrying_phonons_scattering": 5, "tunnelling_percent_of_conductivity": 8}, "ground_state": {"method": "r²SCAN", "program": "dft", "energy_above_hull_meV_per_atom": 78, "magnetic_order": "none"}, "notes_on_the_results": {"notes": ["The conductivity would be 5% higher without four-phonon scattering, and unchanged in the relaxation-time approximation.", "Our own correction for the longest sound waves, which phono3py's mesh samples poorly, gives 17% of the conductivity.", "The grains' walls are taken to scatter every phonon. The conductivity in grains includes 0.18 W/(m K) of tunnelling, which was calculated again with the walls' scattering added to the modes' widths. The values by axis within one grain include tunnelling.", "Tunnelling isn't calculated again for the mean values without four-phonon scattering and with one isotope of each element, but is held at 0.18 W/(m K).", "By the fitted force constants, the lowest optical mode at Γ is 58 cm⁻¹, with 79% of its kinetic energy on La (41% on La1 and 38% on La2) and 20% on S; and the lowest mode of the waves that double the cell, at q = (1/2, 1/2, 0), is 35 cm⁻¹, with 76% of its kinetic energy on La (42% on La1 and 34% on La2) and 23% on S (13% on S4). Under 40 cm⁻¹ the fit can be off by tens of cm⁻¹, and can hide a weak instability. A mode can be low because its atoms are heavy, so these shares needn't show which atom is held most loosely.", "A separate calculation of its harmonic spectrum, by frozen waves, found no imaginary mode at its own wavevectors."]}, "run_times": {"this_property": ["Drawing of randomly displaced supercells: 1 s on 4 vCPUs (AMD EPYC).", "r²SCAN single point, 74 runs: from 9 s (60 atoms, 4 k-points) to 79 s (100 atoms, 9 k-points) on 16 vCPUs, summing to 35 min.", "r²SCAN DFPT permittivity and Born charges with their ground state (20 atoms, 32 k-points, further k-points of its own for the field's response): 30 s on 16 vCPUs (Intel Xeon).", "phono3py and FourPhonon, phonon Boltzmann transport with three-phonon scattering and randomly sampled four-phonon processes, after a fit of force constants to given forces (20 atoms, 270 three-phonon q-points): 6.0 min on 16 vCPUs (AMD EPYC).", "Together these used 11 vCPU-hours."]}}